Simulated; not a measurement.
{"material": "amorphous Si₇₇Y₂₃ oxynitride with 47% N", "nominal_atomic_percent": {"N": 28.4, "O": 32.02, "Si": 30.48, "Y": 9.1}, "how_its_cells_were_made": "The learned potential PET-MAD-S 1.6 cooled 6 melts of about 98 atoms (starting temperature 3800 to 4400 K) at 83 to 96 K/ps, with its pressure corrected to DFT's, to 45% of their starting temperature, and then to 300 K in a few ps. VASP, in r²SCAN+rVV10 without spin, then relaxed each glass's atoms and volume at 0 K. Springs kept the hot anions from pairing. So fast a quench leaves more disorder than a real glass has, and the composition may really crystallise or unmix.", "cell": "Number 3 of 6. One cell's values scatter about the glass's.", "atoms_in_the_cell": {"N": 29, "O": 32, "Si": 31, "Y": 9}, "structure": {"method": "A learned potential's quench, last relaxed in r²SCAN+rVV10 by our DFT code.", "cubic_cell_side_angstrom": 10.825, "positions_angstrom": {"N": [[8.79, 9.77, 3.81], [2.42, 1.29, 10.77], [9.6, 3.01, 9.41], [3.67, 8.63, 4.55], [9.44, 4.96, 4.87], [5.19, 5.74, 10.82], [8.22, 2.25, 4.79], [3.27, 3.87, 1.21], [7.18, 1.63, 9.83], [1.66, 6.78, 5.34], [10.33, 0.3, 5.59], [2.69, 9.61, 9.24], [0.52, 3.38, 0.72], [7.82, 7.17, 4.11], [9.5, 8.53, 5.9], [5.41, 10.55, 10.05], [5.42, 3.75, 6.18], [4.27, 5.86, 4.68], [1.01, 3.54, 8.57], [6.53, 9.19, 5.59], [3.43, 4.32, 9.28], [7.31, 6.57, 9.81], [7.43, 0.51, 1.63], [8.15, 0.74, 7.35], [2.9, 1.01, 8.06], [4.38, 10.09, 6.71], [2.43, 1.95, 2.57], [7.61, 4.02, 0.41], [7.18, 3.58, 8.28]], "O": [[7.49, 8.71, 1.81], [6.74, 4.74, 3.98], [2.3, 4.39, 3.9], [5.58, 1.39, 7.73], [8.07, 9.0, 8.91], [0.08, 2.69, 4.26], [2.45, 6.3, 0.2], [7.4, 5.67, 6.4], [5.29, 1.67, 1.02], [1.83, 9.24, 6.7], [9.86, 7.32, 8.4], [5.46, 5.86, 7.99], [1.55, 6.04, 7.98], [10.32, 2.37, 6.68], [10.61, 5.51, 10.24], [4.83, 0.25, 4.26], [2.97, 7.03, 2.58], [1.05, 8.27, 0.95], [4.68, 3.29, 3.63], [4.89, 8.1, 9.34], [5.47, 7.49, 2.8], [7.49, 6.13, 1.71], [2.62, 4.36, 6.46], [8.98, 3.44, 2.67], [9.84, 10.04, 1.44], [2.08, 1.43, 5.5], [0.35, 0.82, 8.7], [0.03, 9.44, 9.81], [9.42, 7.73, 0.14], [3.76, 9.28, 0.95], [0.9, 9.19, 4.27], [0.54, 6.16, 2.31]], "Si": [[8.9, 1.31, 5.95], [6.35, 4.68, 7.24], [4.17, 9.4, 10.24], [7.97, 3.19, 9.84], [3.59, 5.02, 10.82], [7.89, 5.61, 4.84], [8.64, 7.58, 9.5], [4.95, 9.68, 5.18], [10.22, 9.63, 4.75], [8.36, 10.06, 2.19], [2.06, 8.43, 5.21], [7.06, 1.86, 8.11], [6.43, 0.68, 0.24], [1.94, 2.54, 1.02], [9.41, 3.37, 4.23], [4.14, 7.24, 3.66], [10.68, 2.36, 8.29], [6.87, 5.51, 0.32], [1.94, 0.51, 9.38], [2.64, 5.41, 5.15], [5.27, 4.48, 4.69], [1.74, 6.9, 1.62], [2.98, 10.15, 7.57], [3.15, 3.44, 2.88], [0.56, 1.66, 5.38], [5.63, 6.64, 9.4], [2.28, 4.57, 8.08], [0.14, 3.95, 10.03], [7.06, 7.4, 2.62], [7.99, 8.66, 4.96], [10.46, 8.96, 0.47]], "Y": [[1.11, 7.38, 9.51], [4.14, 1.72, 6.04], [9.85, 9.85, 7.86], [7.01, 2.53, 2.61], [9.8, 5.06, 1.51], [4.33, 2.11, 9.65], [3.8, 0.26, 2.18], [6.28, 9.91, 7.89], [10.51, 6.38, 6.4]]}}, "density": {"method": "The volume that VASP's r²SCAN+rVV10 gave after the learned potential's quench.", "known_error": "It was 4% from the measured density (root mean square) in 45 oxide glasses and dense films.", "g_per_cm3": 3.39}, "thermal_conductivity": {"method": "Calculated by the harmonic theory of Allen and Feldman, in r²SCAN+rVV10 without spin, by our plane-wave PAW DFT code. That relaxed the cell's atoms again at its volume, to 0.003 eV/Å, and found its force constants by perturbation theory, at 500 eV and Γ. They were interpolated to 4×4×4 wavevectors, with the long-ranged forces of the Born charges. A mode's diffusivity sums its couplings to the others by the heat flux, and we gave that sum's delta function a Gaussian's standard deviation of 1.5 meV, which is four spacings of the lower half of the modes. The modes have Bose–Einstein statistics, and the structure is frozen at every temperature. Anharmonicity, the long free paths of sound waves, any electrons' heat and a film's interfaces are left out.", "known_error": "It usually reads low, and it failed its check on films. For about 55 bulk oxide glasses at room temperature, it gave a median 0.8 of the measured value, and 0.65 to 1.1 for eight in ten. About a quarter of those were measured as diffusivities, which we multiplied by our own heat capacities. For 19 oxide and nitride films the median was 0.8 too, but that range was 0.5 to 1.6, and it predicted the changes between one laboratory's films no better than assuming none. In–Zn and In–Ga–Zn oxides read 0.45 to 0.75, and no oxide of Hf or Zr could be checked. Other temperatures are nearly unchecked, and the cold values can be much lower still, as Si₃N₄'s was at 100 K.", "at_300_k_w_per_m_k": 0.938, "along_x_y_and_z_at_300_k_w_per_m_k": [0.998, 0.866, 0.95], "by_temperature_w_per_m_k": {"100 K": 0.405, "150 K": 0.602, "200 K": 0.748, "250 K": 0.856, "300 K": 0.938, "400 K": 1.05, "500 K": 1.12, "600 K": 1.16}}, "dielectric_response": {"method": "Perturbation theory in r²SCAN+rVV10 by our DFT code, on a shifted 2×2×2 mesh, with the ions' part from the harmonic modes at Γ. One soft mode can dominate that part in a cell.", "known_error": "These weren't themselves checked against measurements. In 356 oxide cells both constants were a median 2% above those of a method in VASP, whose static constant erred by about 25% against measured oxides. That one was 1.6 to 1.8 times too high for five of nine films with much La or Zr, and only 0.4 to 0.6 of the four highest measured constants, those of Nb₂O₅, SrTa₂O₆, LaLuO₃ and a bismuth borate.", "electronic_dielectric_constant": 3.47, "static_dielectric_constant": 9.8, "mean_born_charges_e": {"N": -2.33, "O": -2.01, "Si": 3.2, "Y": 3.64}}, "run_times": ["r²SCAN+rVV10 relaxation, perturbation theory with a field and Allen–Feldman sums in our DFT code (101 atoms): 377 s on 16 vCPUs (AMD EPYC)."]}